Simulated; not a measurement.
{"formula": "Br", "space_group": "Cmce", "property": "band gap under pressure", "method": {"name": "r²SCAN+rVV10, from cells of slightly less and more volume with the shape and atoms relaxed, at 0 K", "program": "dft", "known_error": "In our tests of r²SCAN on nine mostly stiff crystals without moments, the gap's dE/d ln V was on average 1.0 eV from the measured one and its dE/dP 7 meV per GPa, though a soft crystal's error per GPa can be many times that."}, "notes": ["Its molecules, chains or layers are only weakly bound to one another, so the modulus, and any slope per GPa, is rough."], "caution": "Some of these results are doubtful; see the notes after them.", "structure": {"cell": {"a": 6.752, "b": 4.168, "c": 8.669}, "sites": [["Br", "8f", 0, 0.1454, 0.1167]], "relaxed_in": "r²SCAN+rVV10", "starting_structure": "a measured one from the Crystallography Open Database"}, "values": {"gap_slope_with_pressure_meV_per_GPa": -45.1, "gap_slope_with_log_volume_eV": 0.62, "least_direct_gap_slope_with_log_volume_eV": -0.1, "hydrostatic_bulk_modulus_GPa": 13.7}, "measured": ["Measured: bulk modulus 12.2 GPa (solid).", "Measured: bulk modulus 13.3 GPa (solid, pressure derivative assumed 5.2, diamond-anvil XRD)."], "ground_state": {"method": "r²SCAN+rVV10", "program": "dft", "energy_above_hull_meV_per_atom": 0, "band_gap_eV": 1.62, "magnetic_order": "none"}, "notes_on_the_results": {"notes": ["With 2% less and more volume (steps of 0.02 in ln V), and the shape and atoms relaxed, the pressure changes by +0.29 and −0.25 GPa, which is a bulk modulus of 13.7 GPa. Each 1% of volume changes a by 0.58%, b by 0.26% and c by 0.16%.", "The r²SCAN+rVV10 gap changes by −12 meV when squeezed and by +13 meV when stretched, so dE/d ln V is 0.62 eV and dE/dP is −45.1 meV per GPa.", "The least direct gap changes by +3 meV when squeezed and by 0 meV when stretched, so its dE/d ln V is −0.10 eV and its dE/dP is 7.0 meV per GPa. The two sides differ, so that slope is rough.", "A slope of under 1 eV in the volume is within the method's error, so even its sign is unsure.", "The remaining notes are on the crystal's structure and ground state.", "Its volume ends 5% smaller and its cell's b ends 7% shorter than in the measured structure from which it began. The calculation leaves out thermal and zero-point expansion.", "Learned potentials relaxed some other structures of this formula and put them higher, and DFT didn't calculate them, so one may still be lower.", "In our tests on crystals of molecules, so narrow a gap in r²SCAN+rVV10 was typically 25 to 40% narrower than HSE06's, which may itself be too narrow."]}, "run_times": {"this_property": ["r²SCAN+rVV10 relaxation in a fixed cell, 8 runs (4 atoms, 288 k-points): from 7 s (1 step) to 21 s (4 steps) on 4 vCPUs (Intel Xeon), summing to 98 s.", "r²SCAN+rVV10 single point with band energies, 3 runs (4 atoms, 108 k-points, bands at 58 k-points): 6 s each on 4 vCPUs (Intel Xeon), summing to 18 s.", "Together these used 7.7 vCPU-minutes."]}}